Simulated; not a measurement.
{"formula": "Ba3Pd3Zn2", "space_group": "Cmcm", "property": "Bader charges", "method": {"name": "r²SCAN, with Bader's analysis of the density", "program": "our DFT code", "known_error": "In our tests on over 100 crystals, our DFT code's and VASP's mean charges of an element differed by 0.01 e in the median, and by about 0.3 e at most, in perchlorates, where our DFT code's match a calculation with all the electrons."}, "notes": ["Sites are numbered by element in the order of the structure's list, and are given only where an element's atoms differ by 0.05 e or more.", "A Bader charge is not an oxidation state: in a salt it's usually smaller, and in an alloy it also counts how the atoms share the space.", "Our own script averages the atoms' charges, and gives any maximum of the density on a bond between two like atoms of a non-metal or metalloid to those atoms.", "Electrons between the atoms, as in an electride, count as an atom's unless the density has a maximum there."], "values": {"mean_charges_e": {"Ba": 1.14, "Pd": -1.1, "Zn": -0.06}, "charges_of_unlike_sites_e": {"Pd1": -1.3, "Pd2": -1.0}, "mean_basin_volumes_Å3": {"Ba": 28.5, "Pd": 29.4, "Zn": 19.0}}, "structure": {"cell": {"a": 4.614, "b": 11.76, "c": 15.603}, "sites": [["Ba", "4c", 0, 0.1299, 0.25], ["Ba", "8f", 0, 0.4139, 0.1054], ["Pd", "4c", 0, 0.8073, 0.25], ["Pd", "8f", 0, 0.1314, 0.039], ["Zn", "8f", 0, 0.2875, 0.5896]], "relaxed_in": "r²SCAN", "starting_structure": "a calculated one from the Alexandria database"}, "ground_state": {"method": "r²SCAN", "program": "our DFT code", "energy_above_hull_meV_per_atom": 34, "magnetic_order": "none"}, "run_times": {"this_property": ["Our DFT code, r²SCAN single point with Bader charges (16 atoms, 288 k-points): 32 s on 16 vCPUs (Intel Xeon)."]}}